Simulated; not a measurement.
{"material": "amorphous Hf₃₆Nb₂₉Y₂₉Si₆ oxide", "nominal_atomic_percent": {"Hf": 12.0, "Nb": 9.67, "O": 66.67, "Si": 2.0, "Y": 9.67}, "how_its_cells_were_made": "The learned potential PET-MAD-S 1.6 cooled 6 melts of about 100 atoms (starting temperature 4300 to 4500 K) at 95 to 99 K/ps, with its pressure corrected to DFT's, to 45% of their starting temperature, and then to 300 K in a few ps. VASP, in r²SCAN+rVV10 without spin, then relaxed each glass's atoms and volume at 0 K. Springs kept the hot anions from pairing. So fast a quench leaves more disorder than a real glass has, and the composition may really crystallise or unmix.", "cell": "Number 3 of 6. One cell's values scatter about the glass's.", "atoms_in_the_cell": {"Hf": 12, "Nb": 9, "O": 64, "Si": 2, "Y": 9}, "structure": {"method": "A learned potential's quench, last relaxed in r²SCAN+rVV10 by our DFT code.", "cubic_cell_side_angstrom": 10.604, "positions_angstrom": {"Hf": [[8.07, 7.54, 2.96], [0.7, 4.38, 9.17], [3.56, 5.86, 3.03], [5.53, 9.21, 8.26], [6.74, 4.53, 4.21], [8.54, 2.02, 10.21], [3.31, 1.37, 7.86], [3.98, 2.68, 4.69], [9.42, 2.18, 4.74], [8.39, 3.94, 7.31], [8.59, 9.41, 9.2], [8.12, 6.23, 10.0]], "Nb": [[5.72, 8.59, 0.9], [9.69, 9.74, 4.6], [0.63, 7.76, 8.19], [6.11, 3.87, 0.77], [0.07, 1.58, 7.55], [6.72, 0.73, 6.24], [0.54, 7.15, 0.93], [5.32, 8.39, 4.52], [5.37, 4.17, 8.32]], "O": [[1.0, 5.68, 7.74], [8.01, 4.24, 0.35], [9.7, 3.15, 8.83], [4.6, 7.29, 1.82], [4.53, 8.19, 9.93], [0.75, 9.09, 4.71], [9.32, 0.73, 8.63], [3.99, 5.54, 8.27], [7.64, 5.49, 2.68], [3.56, 9.56, 3.68], [8.16, 2.98, 3.42], [9.89, 6.7, 2.32], [4.44, 10.08, 1.26], [3.04, 1.12, 9.84], [9.57, 8.25, 7.47], [7.08, 3.15, 8.74], [7.97, 0.5, 4.52], [4.3, 1.44, 2.96], [1.71, 7.15, 9.83], [4.32, 4.76, 1.45], [5.91, 3.44, 2.6], [7.23, 7.7, 8.74], [2.05, 6.32, 1.68], [8.81, 0.04, 0.24], [3.79, 7.31, 4.69], [6.83, 2.0, 0.76], [8.59, 8.17, 4.89], [6.56, 9.71, 10.02], [2.2, 0.6, 1.79], [2.26, 3.63, 5.59], [3.6, 9.79, 8.0], [8.83, 5.68, 8.23], [10.23, 5.42, 0.06], [3.44, 1.1, 5.69], [4.34, 3.1, 7.21], [7.36, 7.56, 0.95], [10.42, 0.88, 3.62], [10.23, 3.09, 6.41], [0.07, 3.67, 3.82], [2.17, 4.26, 10.43], [8.3, 4.89, 5.48], [1.83, 5.72, 4.26], [6.46, 5.05, 7.08], [5.45, 0.75, 7.67], [1.98, 7.85, 6.9], [4.64, 4.78, 4.52], [7.44, 9.91, 7.34], [9.25, 9.31, 2.74], [6.39, 9.0, 2.82], [7.95, 2.15, 6.43], [2.63, 3.57, 3.09], [9.58, 7.8, 10.1], [1.03, 8.92, 1.09], [6.05, 5.48, 10.06], [1.56, 2.68, 8.29], [5.96, 2.39, 4.96], [6.49, 6.86, 4.36], [0.79, 9.42, 8.99], [4.81, 3.22, 10.1], [5.65, 10.21, 5.06], [10.0, 2.37, 0.91], [9.96, 0.51, 6.05], [5.59, 8.1, 6.49], [1.56, 0.49, 7.19]], "Si": [[1.55, 4.12, 4.21], [3.54, 0.06, 2.51]], "Y": [[3.64, 6.08, 10.4], [6.62, 1.31, 2.94], [7.72, 7.05, 6.63], [9.49, 4.35, 2.04], [2.82, 5.82, 6.38], [2.56, 9.65, 5.75], [2.67, 9.62, 10.16], [3.07, 2.66, 0.89], [10.52, 0.21, 1.61]]}}, "density": {"method": "The volume that VASP's r²SCAN+rVV10 gave after the learned potential's quench.", "known_error": "It was 4% from the measured density (root mean square) in 45 oxide glasses and dense films.", "g_per_cm3": 6.77}, "thermal_conductivity": {"method": "Calculated by the harmonic theory of Allen and Feldman, in r²SCAN+rVV10 without spin, by our plane-wave PAW DFT code. That relaxed the cell's atoms again at its volume, to 0.003 eV/Å, and found its force constants by perturbation theory, at 500 eV and Γ. They were interpolated to 4×4×4 wavevectors, with the long-ranged forces of the Born charges. A mode's diffusivity sums its couplings to the others by the heat flux, and we gave that sum's delta function a Gaussian's standard deviation of 1.2 meV, which is four spacings of the lower half of the modes. The modes have Bose–Einstein statistics, and the structure is frozen at every temperature. Anharmonicity, the long free paths of sound waves, any electrons' heat and a film's interfaces are left out.", "known_error": "It usually reads low, and it failed its check on films. For about 55 bulk oxide glasses at room temperature, it gave a median 0.8 of the measured value, and 0.65 to 1.1 for eight in ten. About a quarter of those were measured as diffusivities, which we multiplied by our own heat capacities. For 19 oxide and nitride films the median was 0.8 too, but that range was 0.5 to 1.6, and it predicted the changes between one laboratory's films no better than assuming none. In–Zn and In–Ga–Zn oxides read 0.45 to 0.75, and no oxide of Hf or Zr could be checked. Other temperatures are nearly unchecked, and the cold values can be much lower still, as Si₃N₄'s was at 100 K.", "at_300_k_w_per_m_k": 0.867, "along_x_y_and_z_at_300_k_w_per_m_k": [0.831, 0.866, 0.904], "by_temperature_w_per_m_k": {"100 K": 0.414, "150 K": 0.584, "200 K": 0.711, "250 K": 0.802, "300 K": 0.867, "400 K": 0.948, "500 K": 0.994, "600 K": 1.02}}, "dielectric_response": {"method": "Perturbation theory in r²SCAN+rVV10 by our DFT code, on a shifted 2×2×2 mesh, with the ions' part from the harmonic modes at Γ. One soft mode can dominate that part in a cell.", "known_error": "These weren't themselves checked against measurements. In 356 oxide cells both constants were a median 2% above those of a method in VASP, whose static constant erred by about 25% against measured oxides. That one was 1.6 to 1.8 times too high for five of nine films with much La or Zr, and only 0.4 to 0.6 of the four highest measured constants, those of Nb₂O₅, SrTa₂O₆, LaLuO₃ and a bismuth borate.", "electronic_dielectric_constant": 4.46, "static_dielectric_constant": 21.0, "mean_born_charges_e": {"Hf": 5.05, "Nb": 5.82, "O": -2.43, "Si": 3.4, "Y": 4.01}}, "run_times": ["r²SCAN+rVV10 relaxation, perturbation theory with a field and Allen–Feldman sums in our DFT code (96 atoms): 439 s on 16 vCPUs (AMD EPYC)."]}